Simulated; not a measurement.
{"series": "Wet etching by water, with 2 further water molecules: M(OH)₂(H₂O)–AsH₂", "what_changes": "the element M", "about": "These values are gathered from the members' own records, and the series may have further members that aren't given here. A pair of members is compared in the methods that have both. The methods disagree on it if two put it in opposite orders, each by more than any stated margin, and it's otherwise too close to tell if one is within that margin. Signs are counted likewise. A percentage is null where the mean size is within the margin. Agreement between methods doesn't show that they're right.", "quantities": [{"quantity": "the free-energy barrier at 25 °C, in kJ/mol, as the largest rise from the separate reactants, their complex or an intermediate", "methods_and_checks": ["Each cluster is a free molecule, whose name gives the bond that breaks after a dash, or as atoms 1 and 2 of its SMILES, and one step's rate isn't a film's etch rate. The functionals' values are def2-TZVPD single points by PySCF 2.15.1, in SMD water unless another continuum is named, on B3LYP-D4's structures, which a learned potential proposed, and with B3LYP-D4's vibrations. Any CCSD(T) is Psi4 1.11's DLPNO, with MP2's correction to the basis limit and ωB97M-V's solvation. The separate reactants are the cluster alone, and the etchant with its waters, each at 1 mol/L but for water, which is pure. Every method's barrier is along the path whose top is the lowest found by ωB97M-V, though it may start from a minimum beside that path, and every method's highest free energy is on that same path, which needn't be the lowest by the other methods. These calculations missed their check against measurements. ωB97M-V's barriers are 13 kJ/mol (17%) off on average for molecules in water, and order 49 of 53 clearly different pairs rightly, but its differences are about as far off as the measured ones are large. Against films' etch rates it's 27 kJ/mol (30%) off for Si, Ge and their compounds, and 44 (54%) too low for metals' oxides. It orders only 24 of 35 clear pairs of films rightly, and wrongly makes nitride faster than silica in dilute HF, and Ge slower than Si in H₂O₂.", "A metal starts with at most four neighbours here, fewer than it has in many solids, and so may react far more easily than its film. Its levels include its uptake of water, which is taken to be fast, so they aren't like for like with a nonmetal's. It can take up only the case's own few waters, which it shares with any second metal, so it may still have too few."], "members": [{"member": "Ga(OH)₂(H₂O)–AsH₂", "note": "Hydrolysis.", "ωB97M-V": 80.6, "PBE0-D3(BJ)": 69.3, "r²SCAN-D4": 66.4, "LC-ωPBE-D3(BJ)": 65.0, "ωB97M-V in C-PCM": 91.6}, {"member": "In(OH)₂(H₂O)–AsH₂", "note": "Hydrolysis.", "ωB97M-V": 105.1, "PBE0-D3(BJ)": 96.7, "r²SCAN-D4": 93.4, "LC-ωPBE-D3(BJ)": 88.0, "ωB97M-V in C-PCM": 123.2}], "agreement": {"margin": 4.0, "all methods": {"on_each_member's_sign": {"agree": 2, "disagree": 0}, "on_each_pair's_order": {"agree": 1, "disagree": 0}}, "PBE0-D3(BJ) against ωB97M-V": {"on_each_member's_sign": {"agree": 2, "disagree": 0}, "on_each_pair's_order": {"agree": 1, "disagree": 0}, "mean_difference": -9.85, "mean_absolute_difference_as_percent_of_the_mean_size": 10.6, "mean_absolute_difference_in_changes_between_members_as_percent_of_their_mean_size": 11.8}, "r²SCAN-D4 against ωB97M-V": {"on_each_member's_sign": {"agree": 2, "disagree": 0}, "on_each_pair's_order": {"agree": 1, "disagree": 0}, "mean_difference": -12.9, "mean_absolute_difference_as_percent_of_the_mean_size": 13.9, "mean_absolute_difference_in_changes_between_members_as_percent_of_their_mean_size": 10.2}, "LC-ωPBE-D3(BJ) against ωB97M-V": {"on_each_member's_sign": {"agree": 2, "disagree": 0}, "on_each_pair's_order": {"agree": 1, "disagree": 0}, "mean_difference": -16.3, "mean_absolute_difference_as_percent_of_the_mean_size": 17.6, "mean_absolute_difference_in_changes_between_members_as_percent_of_their_mean_size": 6.1}, "ωB97M-V in C-PCM against ωB97M-V": {"on_each_member's_sign": {"agree": 2, "disagree": 0}, "on_each_pair's_order": {"agree": 1, "disagree": 0}, "mean_difference": 14.6, "mean_absolute_difference_as_percent_of_the_mean_size": 15.7, "mean_absolute_difference_in_changes_between_members_as_percent_of_their_mean_size": 29.0}}}, {"quantity": "the path's highest free energy above the separate reactants at 25 °C, in kJ/mol", "methods_and_checks": ["Each cluster is a free molecule, whose name gives the bond that breaks after a dash, or as atoms 1 and 2 of its SMILES, and one step's rate isn't a film's etch rate. The functionals' values are def2-TZVPD single points by PySCF 2.15.1, in SMD water unless another continuum is named, on B3LYP-D4's structures, which a learned potential proposed, and with B3LYP-D4's vibrations. Any CCSD(T) is Psi4 1.11's DLPNO, with MP2's correction to the basis limit and ωB97M-V's solvation. The separate reactants are the cluster alone, and the etchant with its waters, each at 1 mol/L but for water, which is pure. Every method's barrier is along the path whose top is the lowest found by ωB97M-V, though it may start from a minimum beside that path, and every method's highest free energy is on that same path, which needn't be the lowest by the other methods. These calculations missed their check against measurements. ωB97M-V's barriers are 13 kJ/mol (17%) off on average for molecules in water, and order 49 of 53 clearly different pairs rightly, but its differences are about as far off as the measured ones are large. Against films' etch rates it's 27 kJ/mol (30%) off for Si, Ge and their compounds, and 44 (54%) too low for metals' oxides. It orders only 24 of 35 clear pairs of films rightly, and wrongly makes nitride faster than silica in dilute HF, and Ge slower than Si in H₂O₂.", "A metal starts with at most four neighbours here, fewer than it has in many solids, and so may react far more easily than its film. Its levels include its uptake of water, which is taken to be fast, so they aren't like for like with a nonmetal's. It can take up only the case's own few waters, which it shares with any second metal, so it may still have too few."], "members": [{"member": "Ga(OH)₂(H₂O)–AsH₂", "ωB97M-V": 80.6, "PBE0-D3(BJ)": 60.2, "r²SCAN-D4": 54.5, "LC-ωPBE-D3(BJ)": 65.0, "ωB97M-V in C-PCM": 80.3}, {"member": "In(OH)₂(H₂O)–AsH₂", "ωB97M-V": 102.6, "PBE0-D3(BJ)": 83.5, "r²SCAN-D4": 78.1, "LC-ωPBE-D3(BJ)": 85.2, "ωB97M-V in C-PCM": 106.4}], "agreement": {"margin": 4.0, "all methods": {"on_each_member's_sign": {"agree": 2, "disagree": 0}, "on_each_pair's_order": {"agree": 1, "disagree": 0}}, "PBE0-D3(BJ) against ωB97M-V": {"on_each_member's_sign": {"agree": 2, "disagree": 0}, "on_each_pair's_order": {"agree": 1, "disagree": 0}, "mean_difference": -19.7, "mean_absolute_difference_as_percent_of_the_mean_size": 21.6, "mean_absolute_difference_in_changes_between_members_as_percent_of_their_mean_size": 5.9}, "r²SCAN-D4 against ωB97M-V": {"on_each_member's_sign": {"agree": 2, "disagree": 0}, "on_each_pair's_order": {"agree": 1, "disagree": 0}, "mean_difference": -25.3, "mean_absolute_difference_as_percent_of_the_mean_size": 27.6, "mean_absolute_difference_in_changes_between_members_as_percent_of_their_mean_size": 7.3}, "LC-ωPBE-D3(BJ) against ωB97M-V": {"on_each_member's_sign": {"agree": 2, "disagree": 0}, "on_each_pair's_order": {"agree": 1, "disagree": 0}, "mean_difference": -16.5, "mean_absolute_difference_as_percent_of_the_mean_size": 18.0, "mean_absolute_difference_in_changes_between_members_as_percent_of_their_mean_size": 8.2}, "ωB97M-V in C-PCM against ωB97M-V": {"on_each_member's_sign": {"agree": 2, "disagree": 0}, "on_each_pair's_order": {"agree": 1, "disagree": 0}, "mean_difference": 1.75, "mean_absolute_difference_as_percent_of_the_mean_size": 2.2, "mean_absolute_difference_in_changes_between_members_as_percent_of_their_mean_size": 18.6}}}, {"quantity": "the free energy of the whole reaction with the neutral reagent, between separate molecules with no explicit water at 25 °C, in kJ/mol", "methods_and_checks": ["Each cluster is a free molecule, whose name gives the bond that breaks after a dash, or as atoms 1 and 2 of its SMILES, and one step's rate isn't a film's etch rate. The functionals' values are def2-TZVPD single points by PySCF 2.15.1, in SMD water unless another continuum is named, on B3LYP-D4's structures, which a learned potential proposed, and with B3LYP-D4's vibrations. Any CCSD(T) is Psi4 1.11's DLPNO, with MP2's correction to the basis limit and ωB97M-V's solvation. The separate reactants are the cluster alone, and the etchant with its waters, each at 1 mol/L but for water, which is pure.", "Against eight measured equilibria, ωB97M-V's net reactions are 28 kJ/mol (109%) too favourable for the four in which HF replaces a borate's OH, and 6 (47%) off on average for the rest."], "members": [{"member": "Ga(OH)₂(H₂O)–AsH₂", "ωB97M-V": -3.9, "PBE0-D3(BJ)": 5.7, "r²SCAN-D4": -3.4, "LC-ωPBE-D3(BJ)": -3.9, "CCSD(T)": -2.5, "ωB97M-V in C-PCM": -4.3}, {"member": "In(OH)₂(H₂O)–AsH₂", "ωB97M-V": 39.3, "PBE0-D3(BJ)": 50.1, "r²SCAN-D4": 41.3, "LC-ωPBE-D3(BJ)": 35.0, "CCSD(T)": 39.5, "ωB97M-V in C-PCM": 41.1}], "agreement": {"margin": 4.0, "all methods": {"on_each_member's_sign": {"agree": 1, "disagree": 1}, "on_each_pair's_order": {"agree": 1, "disagree": 0}}, "PBE0-D3(BJ) against ωB97M-V": {"on_each_member's_sign": {"agree": 1, "disagree": 0, "too_close_to_tell": 1}, "on_each_pair's_order": {"agree": 1, "disagree": 0}, "mean_difference": 10.2, "mean_absolute_difference_as_percent_of_the_mean_size": 47.2, "mean_absolute_difference_in_changes_between_members_as_percent_of_their_mean_size": 2.8}, "r²SCAN-D4 against ωB97M-V": {"on_each_member's_sign": {"agree": 1, "disagree": 0, "too_close_to_tell": 1}, "on_each_pair's_order": {"agree": 1, "disagree": 0}, "mean_difference": 1.25, "mean_absolute_difference_as_percent_of_the_mean_size": 5.8, "mean_absolute_difference_in_changes_between_members_as_percent_of_their_mean_size": 3.5}, "LC-ωPBE-D3(BJ) against ωB97M-V": {"on_each_member's_sign": {"agree": 1, "disagree": 0, "too_close_to_tell": 1}, "on_each_pair's_order": {"agree": 1, "disagree": 0}, "mean_difference": -2.15, "mean_absolute_difference_as_percent_of_the_mean_size": 10.0, "mean_absolute_difference_in_changes_between_members_as_percent_of_their_mean_size": 10.0}, "CCSD(T) against ωB97M-V": {"on_each_member's_sign": {"agree": 1, "disagree": 0, "too_close_to_tell": 1}, "on_each_pair's_order": {"agree": 1, "disagree": 0}, "mean_difference": 0.8, "mean_absolute_difference_as_percent_of_the_mean_size": 3.7, "mean_absolute_difference_in_changes_between_members_as_percent_of_their_mean_size": 2.8}, "ωB97M-V in C-PCM against ωB97M-V": {"on_each_member's_sign": {"agree": 1, "disagree": 0, "too_close_to_tell": 1}, "on_each_pair's_order": {"agree": 1, "disagree": 0}, "mean_difference": 0.7, "mean_absolute_difference_as_percent_of_the_mean_size": 5.1, "mean_absolute_difference_in_changes_between_members_as_percent_of_their_mean_size": 5.1}}}]}